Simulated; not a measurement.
{"formula": "Ba2SrThTe7", "space_group": "Imm2", "property": "relaxed structure and formation energy", "method": {"name": "r²SCAN+rVV10", "program": "our DFT code"}, "notes": ["A learned potential took the relaxation's first steps, and DFT finished it. No distortion of lower symmetry was looked for, except any that an order of spins or orbitals brings, so the crystal may be unstable against one.", "The values with spin–orbit coupling rest on a further run, with no atom moved. All the others leave it out. In our tests on ThN and ThTe, the coupling raised the formation energy by 0.01 eV per atom in our DFT code, but by 0.06 and 0.03 in VASP.", "The hull is built from a list of measured and predicted phases of these elements, in the same method. Most of those were relaxed by a learned potential and then loosely by DFT, which in a few left the potential's cell as it was.", "In our tests the cohesive energies of Th to Cm missed by up to 1 eV per atom.", "A label such as Te1 counts that element's sites, in the structure's order.", "The formation energy is relative to bcc Ba, fcc Sr (ferromagnetic in r²SCAN+rVV10, unlike the real metal; the moments lower that metal by about 8 meV per Sr atom), fcc Th and trigonal Te.", "Our list of phases has no other structure of this formula, so none was compared.", "Thorium has no stable isotope, so this crystal is radioactive.", "Its two gaps alone don't show whether spin–orbit coupling has inverted the bands."], "caution": "Some of these results are doubtful; see the notes after them.", "structure": {"cell": {"a": 6.218, "b": 13.187, "c": 10.028}, "sites": [["Ba", "4d", 0, 0.2606, 0], ["Sr", "2a", 0, 0, 0.2867], ["Th", "2b", 0, 0.5, 0.3846], ["Te", "2a", 0, 0, 0.9483], ["Te", "4c", 0.2759, 0, 0.5891], ["Te", "4d", 0, 0.2614, 0.3436], ["Te", "4d", 0, 0.3957, 0.6801]], "relaxed_in": "r²SCAN+rVV10", "before_relaxation": {"source": "a calculated one, made by putting other elements into a structure from the Materials Project or the Crystallography Open Database and relaxing it with the learned potential PET-OMat", "space_group": "Imm2", "cell": {"a": 6.218, "b": 13.247, "c": 10.157}, "sites": [["Ba", "4d", 0, 0.2655, 0], ["Sr", "2a", 0, 0, 0.2873], ["Th", "2b", 0, 0.5, 0.3738], ["Te", "2a", 0, 0, 0.9519], ["Te", "4c", 0.2488, 0, 0.5905], ["Te", "4d", 0, 0.2608, 0.3409], ["Te", "4d", 0, 0.3956, 0.6713]]}}, "values": {"formation_energy_eV_per_atom": -1.522, "energy_above_hull_meV_per_atom": 52, "cohesive_energy_eV_per_atom": 4.27, "band_gap_eV": 0.19, "gap_is_direct": true, "least_direct_gap_eV": 0.19, "density_g_per_cm3": 6.01, "volume_Å3_per_atom": 37.38, "magnetic_order": "none", "formation_energy_with_spin_orbit_eV_per_atom": -1.516, "band_gap_with_spin_orbit_eV": 0.14, "least_direct_gap_with_spin_orbit_eV": 0.15, "dimensions_of_bonding": 3, "is_polar": true, "nearest_neighbours_Å": {"Te–Te": 2.75, "Th–Te": 3.17, "Sr–Te": 3.39, "Ba–Te": 3.45}, "neighbours": {"Ba": "9 Te (7 at 3.45 to 3.67 and 2 at 4.14 Å)", "Sr": "9 Te at 3.39 to 3.56 Å", "Th": "8 Te (4 at 3.17 and 4 at 3.27 Å)", "Te1": "2 Th at 3.17 Å, 1 Sr at 3.39 Å and 2 Ba at 3.48 Å", "Te2": "1 Te at 2.79 Å, 1 Th at 3.27 Å, 1 Sr at 3.48 Å and 2 Ba at 3.57 Å", "Te3": "1 Th at 3.17 Å, 3 Ba (1 at 3.45 and 2 at 3.49 Å) and 1 Sr at 3.49 Å", "Te4": "1 Te at 2.75 Å, 1 Th at 3.27 Å, 2 Sr at 3.56 Å and 3 Ba (1 at 3.67 and 2 at 4.14 Å)"}, "lowest_mixture_of_other_formulas": [{"formula": "BaThTe4", "space_group": "P2_1", "share_of_atoms": 0.545, "formation_energy_eV_per_atom": -1.489, "structure_is_from": "our own calculations"}, {"formula": "BaTe2", "space_group": "I4/mcm", "share_of_atoms": 0.273, "formation_energy_eV_per_atom": -1.433, "structure_is_from": "the Materials Project"}, {"formula": "SrTe", "space_group": "Fm-3m", "share_of_atoms": 0.182, "formation_energy_eV_per_atom": -2.04, "structure_is_from": "the Materials Project"}], "energy_above_that_mixture_meV_per_atom": 52}, "notes_on_the_results": {"notes": ["With a gap as narrow as this crystal's, r²SCAN+rVV10 can put the wrong valley lowest, as it does in Ge.", "Through its 9 Te, Ba shares faces with 3 Sr and 3 Th, edges with 7 Ba, and corners with 1 Ba, 2 Sr and 1 Th. Through its 9 Te, Sr shares faces with 6 Ba and 2 Th, edges with 2 Sr, and corners with 4 Ba and 4 Th. Through its 8 Te, Th shares faces with 6 Ba and 2 Sr, and corners with 2 Ba, 4 Sr and 2 Th.", "No moments survive from a start with parallel spins.", "The band gap is direct, at a point near k = (0.5, 0, 0). The conduction bands are as low at the zone-boundary point k = (0.5, 0.5, 0), to within 0.01 eV. Here k is in the reciprocal axes of the conventional cell.", "In r²SCAN+rVV10, a gap as narrow as this crystal's is often half the real one, or less."], "on_the_method": {"known_error": "On compounds with a large volume per atom in our tests, it missed measured formation enthalpies by 0.06 eV per atom and volumes by 1.7% on average. Its competing phases and elements may have used any of our builds. Put on one zero, their energies agreed within 0.13 meV per atom in nine of ten, but about one magnetic run in fifty ended in another state."}}, "run_times": {"relaxation_and_ground_state": ["The learned potential PET-MAD, first guess at the structure, which DFT may not use (11 atoms): 12 s on 4 vCPUs (AMD EPYC).", "Our DFT code, r²SCAN+rVV10 single point, 5 runs (11 atoms): from 14 s (32 k-points, light settings) to 39 s (128 k-points) on 4 vCPUs (Intel Xeon), summing to 2.0 min.", "Our DFT code, r²SCAN+rVV10 relaxation (11 atoms, 96 k-points, 12 steps): 2.2 min on 4 vCPUs (Intel Xeon Platinum 8488C).", "Our DFT code, r²SCAN+rVV10 relaxation (11 atoms, 96 k-points, 2 steps): 12 s on 16 vCPUs (AMD EPYC).", "Our DFT code, r²SCAN+rVV10 single point with band energies, 3 runs (11 atoms, 72 k-points): from 24 s (bands at 10 k-points) to 39 s (bands at 72 k-points) on 4 vCPUs, summing to 98 s.", "Our DFT code, r²SCAN+rVV10+SOC single point with band energies (11 atoms, 32 k-points, bands at 10 k-points): 2.8 min on 4 vCPUs (Intel Xeon Platinum 8259CL).", "Our DFT code, r²SCAN+rVV10+SOC single point with band energies (11 atoms, 32 k-points, with a search for the band edges over many further k-points): 43 s on 16 vCPUs (Intel Xeon).", "Together these used 50 vCPU-minutes."]}}